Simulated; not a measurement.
{"series": "Reduction of Cu(II) with 1 × L, at a net charge of +2, to Cu(I), with no proton", "what_changes": "the ligand L", "about": "These values are gathered from the members' own records, and the series may have further members that aren't given here. A pair of members is compared in the methods that have both. The methods disagree on it if two put it in opposite orders, each by more than any stated margin, and it's otherwise too close to tell if one is within that margin. Signs are counted likewise. A percentage is null where the mean size is within the margin. Agreement between methods doesn't show that they're right.", "quantities": [{"quantity": "standard potential against the hydrogen electrode, in V, with 12 outer waters", "methods_and_checks": ["Single points in def2-TZVPD and SMD water, with any CCSD(T) in a local approximation (DLPNO) and near its basis limit, on B3LYP-D4's structures and vibrations of the lowest forms that a learned potential proposed, at 25 °C. Any CCSD(T) has ωB97M-V's outer waters. All methods share their arrangements, which scatter by about 6 kJ/mol a solute, so small differences between members may be chance. Against 76 potentials that were measured, or follow from measured constants, ωB97M-V's values with 12 outer waters were 0.20 V off on average (34% of their mean size), with a mean error of +0.12. The other methods' average misses were: PBE0-D3(BJ) 0.19, r²SCAN-D4 0.31, CCSD(T) 0.08 (on 12). Between like-charged cases that differ only in the ion or the ligand, the 104 changes were off by 35% of their measured mean size, and 96% of the 83 of 0.2 V or more had the right sign. Within one oxidation state, the 46 changes were off by 14% of their measured mean size, and 100% of the 35 of 0.2 V or more had the right sign. The check of ωB97M-V, whose marks were 0.3 V, 50% and 85%, was passed."]}, {"quantity": "standard potential against the hydrogen electrode, in V, with no outer waters", "methods_and_checks": ["Single points in def2-TZVPD and SMD water, with any CCSD(T) in a local approximation (DLPNO) and near its basis limit, on B3LYP-D4's structures and vibrations of the lowest forms that a learned potential proposed, at 25 °C. Each species' form was chosen by ωB97M-V, allowing for outer waters, and so needn't be its lowest without them, or in another method. Against 76 potentials that were measured, or follow from measured constants, ωB97M-V's values with no outer waters were 0.47 V off on average (83% of their mean size), with a mean error of +0.43. The other methods' average misses were: PBE0-D3(BJ) 0.36, r²SCAN-D4 0.27, LC-ωPBE-D3(BJ) 0.44, CCSD(T) 0.29 (on 12). Between like-charged cases that differ only in the ion or the ligand, the 104 changes were off by 29% of their measured mean size, and 99% of the 83 of 0.2 V or more had the right sign. Within one oxidation state, the 46 changes were off by 18% of their measured mean size, and 100% of the 35 of 0.2 V or more had the right sign. The check of ωB97M-V, whose marks were 0.3 V, 50% and 85%, was missed."], "members": [{"member": "1,2,3-triazole", "note": "[Cu(C₂H₃N₃)(H₂O)₅]²⁺ + e⁻ ⇌ [Cu(C₂H₃N₃)(H₂O)₂]⁺ + 3 H₂O.", "ωB97M-V": 0.82, "PBE0-D3(BJ)": 0.66, "r²SCAN-D4": 0.48, "LC-ωPBE-D3(BJ)": 0.91}, {"member": "1,2,4-triazole", "note": "[Cu(C₂H₃N₃)(H₂O)₅]²⁺ + e⁻ ⇌ [Cu(C₂H₃N₃)(H₂O)₂]⁺ + 3 H₂O. Its record lists a doubt.", "ωB97M-V": 0.84, "PBE0-D3(BJ)": 0.67, "r²SCAN-D4": 0.46, "LC-ωPBE-D3(BJ)": 0.93}, {"member": "1,3-diaminopropane", "note": "[Cu(C₃H₁₀N₂)(H₂O)₃]²⁺ + e⁻ ⇌ [Cu(C₃H₁₀N₂)(H₂O)]⁺ + 2 H₂O. Its record lists a doubt.", "ωB97M-V": 0.4, "PBE0-D3(BJ)": 0.15, "r²SCAN-D4": -0.1, "LC-ωPBE-D3(BJ)": 0.37}, {"member": "2,2′-bipyridine", "note": "[Cu(C₁₀H₈N₂)(H₂O)₄]²⁺ + e⁻ ⇌ [Cu(C₁₀H₈N₂)(H₂O)₂]⁺ + 2 H₂O.", "ωB97M-V": 0.43, "PBE0-D3(BJ)": 0.24, "r²SCAN-D4": 0.13, "LC-ωPBE-D3(BJ)": 0.44}, {"member": "3-amino-1,2,4-triazole", "note": "[Cu(C₂H₄N₄)(H₂O)₅]²⁺ + e⁻ ⇌ [Cu(C₂H₄N₄)(H₂O)₂]⁺ + 3 H₂O. Its record lists a doubt.", "ωB97M-V": 0.82, "PBE0-D3(BJ)": 0.66, "r²SCAN-D4": 0.47, "LC-ωPBE-D3(BJ)": 0.91}, {"member": "acetonitrile", "note": "[Cu(C₂H₃N)(H₂O)₅]²⁺ + e⁻ ⇌ [Cu(C₂H₃N)(H₂O)₃]⁺ + 2 H₂O.", "ωB97M-V": 0.96, "PBE0-D3(BJ)": 0.83, "r²SCAN-D4": 0.76, "LC-ωPBE-D3(BJ)": 1.06}, {"member": "ammonia", "note": "[Cu(NH₃)(H₂O)₄]²⁺ + e⁻ ⇌ [Cu(NH₃)(H₂O)₂]⁺ + 2 H₂O.", "ωB97M-V": 0.84, "PBE0-D3(BJ)": 0.64, "r²SCAN-D4": 0.45, "LC-ωPBE-D3(BJ)": 0.86}, {"member": "benzimidazole", "note": "[Cu(C₇H₆N₂)(H₂O)₅]²⁺ + e⁻ ⇌ [Cu(C₇H₆N₂)(H₂O)₂]⁺ + 3 H₂O.", "ωB97M-V": 0.86, "PBE0-D3(BJ)": 0.71, "r²SCAN-D4": 0.51, "LC-ωPBE-D3(BJ)": 0.95}, {"member": "benzotriazole", "note": "[Cu(C₆H₅N₃)(H₂O)₅]²⁺ + e⁻ ⇌ [Cu(C₆H₅N₃)(H₂O)₂]⁺ + 3 H₂O. Its record lists a doubt.", "ωB97M-V": 0.88, "PBE0-D3(BJ)": 0.73, "r²SCAN-D4": 0.55, "LC-ωPBE-D3(BJ)": 0.98}, {"member": "diethylenetriamine", "note": "[Cu(C₄H₁₃N₃)(H₂O)₂]²⁺ + e⁻ ⇌ [Cu(C₄H₁₃N₃)(H₂O)]⁺ + H₂O.", "ωB97M-V": 0.01, "PBE0-D3(BJ)": -0.26, "r²SCAN-D4": -0.42, "LC-ωPBE-D3(BJ)": -0.09}, {"member": "ethanolamine", "note": "[Cu(C₂H₇NO)(H₂O)₄]²⁺ + e⁻ ⇌ [Cu(C₂H₇NO)(H₂O)₂]⁺ + 2 H₂O.", "ωB97M-V": 0.51, "PBE0-D3(BJ)": 0.36, "r²SCAN-D4": 0.15, "LC-ωPBE-D3(BJ)": 0.55}, {"member": "ethylene glycol", "note": "[Cu(C₂H₆O₂)(H₂O)₅]²⁺ + e⁻ ⇌ [Cu(C₂H₆O₂)(H₂O)₂]⁺ + 3 H₂O. Its record lists a doubt.", "ωB97M-V": 0.67, "PBE0-D3(BJ)": 0.49, "r²SCAN-D4": 0.26, "LC-ωPBE-D3(BJ)": 0.77}, {"member": "ethylenediamine", "note": "[Cu(C₂H₈N₂)(H₂O)₃]²⁺ + e⁻ ⇌ [Cu(C₂H₈N₂)(H₂O)]⁺ + 2 H₂O.", "ωB97M-V": 0.37, "PBE0-D3(BJ)": 0.13, "r²SCAN-D4": -0.1, "LC-ωPBE-D3(BJ)": 0.34}, {"member": "hydrazine", "note": "[Cu(N₂H₄)(H₂O)₅]²⁺ + e⁻ ⇌ [Cu(N₂H₄)(H₂O)₂]⁺ + 3 H₂O.", "ωB97M-V": 0.66, "PBE0-D3(BJ)": 0.48, "r²SCAN-D4": 0.23, "LC-ωPBE-D3(BJ)": 0.72}, {"member": "hydroxylamine", "note": "[Cu(NH₂OH)(H₂O)₅]²⁺ + e⁻ ⇌ [Cu(NH₂OH)(H₂O)₃]⁺ + 2 H₂O.", "ωB97M-V": 0.72, "PBE0-D3(BJ)": 0.52, "r²SCAN-D4": 0.33, "LC-ωPBE-D3(BJ)": 0.76}, {"member": "imidazole", "note": "[Cu(C₃H₄N₂)(H₂O)₄]²⁺ + e⁻ ⇌ [Cu(C₃H₄N₂)(H₂O)₂]⁺ + 2 H₂O. Its record lists a doubt.", "ωB97M-V": 0.83, "PBE0-D3(BJ)": 0.64, "r²SCAN-D4": 0.48, "LC-ωPBE-D3(BJ)": 0.85}, {"member": "methylamine", "note": "[Cu(CH₅N)(H₂O)₅]²⁺ + e⁻ ⇌ [Cu(CH₅N)(H₂O)₃]⁺ + 2 H₂O.", "ωB97M-V": 0.66, "PBE0-D3(BJ)": 0.47, "r²SCAN-D4": 0.26, "LC-ωPBE-D3(BJ)": 0.7}, {"member": "pyrazole", "note": "[Cu(C₃H₄N₂)(H₂O)₅]²⁺ + e⁻ ⇌ [Cu(C₃H₄N₂)(H₂O)₃]⁺ + 2 H₂O.", "ωB97M-V": 0.76, "PBE0-D3(BJ)": 0.6, "r²SCAN-D4": 0.46, "LC-ωPBE-D3(BJ)": 0.82}, {"member": "pyridine", "note": "[Cu(C₅H₅N)(H₂O)₄]²⁺ + e⁻ ⇌ [Cu(C₅H₅N)(H₂O)₂]⁺ + 2 H₂O.", "ωB97M-V": 0.81, "PBE0-D3(BJ)": 0.61, "r²SCAN-D4": 0.45, "LC-ωPBE-D3(BJ)": 0.83}, {"member": "thiazole", "note": "[Cu(C₃H₃NS)(H₂O)₅]²⁺ + e⁻ ⇌ [Cu(C₃H₃NS)(H₂O)₃]⁺ + 2 H₂O.", "ωB97M-V": 0.74, "PBE0-D3(BJ)": 0.58, "r²SCAN-D4": 0.46, "LC-ωPBE-D3(BJ)": 0.8}, {"member": "thiourea", "note": "[Cu(CH₄N₂S)(H₂O)₅]²⁺ + e⁻ ⇌ [Cu(CH₄N₂S)(H₂O)₃]⁺ + 2 H₂O. Its record lists a doubt.", "ωB97M-V": 1.03, "PBE0-D3(BJ)": 0.84, "r²SCAN-D4": 0.64, "LC-ωPBE-D3(BJ)": 1.07}, {"member": "triethanolamine", "note": "[Cu(C₆H₁₅NO₃)(H₂O)]²⁺ + e⁻ ⇌ [Cu(C₆H₁₅NO₃)(H₂O)]⁺. Its record lists a doubt.", "ωB97M-V": 0.37, "PBE0-D3(BJ)": 0.14, "r²SCAN-D4": -0.07, "LC-ωPBE-D3(BJ)": 0.28}, {"member": "urea", "note": "[Cu(CH₄N₂O)(H₂O)₅]²⁺ + e⁻ ⇌ [Cu(CH₄N₂O)(H₂O)₂]⁺ + 3 H₂O.", "ωB97M-V": 0.68, "PBE0-D3(BJ)": 0.5, "r²SCAN-D4": 0.28, "LC-ωPBE-D3(BJ)": 0.77}], "agreement": {"margin": 0.05, "all methods": {"on_each_member's_sign": {"agree": 19, "disagree": 3, "too_close_to_tell": 1}, "on_each_pair's_order": {"agree": 191, "disagree": 1, "too_close_to_tell": 61}}, "PBE0-D3(BJ) against ωB97M-V": {"on_each_member's_sign": {"agree": 22, "disagree": 0, "too_close_to_tell": 1}, "on_each_pair's_order": {"agree": 206, "disagree": 0, "too_close_to_tell": 47}, "mean_difference": -0.186, "mean_absolute_difference_as_percent_of_the_mean_size": 27.3, "mean_absolute_difference_in_changes_between_members_as_percent_of_their_mean_size": 15.1}, "r²SCAN-D4 against ωB97M-V": {"on_each_member's_sign": {"agree": 19, "disagree": 3, "too_close_to_tell": 1}, "on_each_pair's_order": {"agree": 197, "disagree": 1, "too_close_to_tell": 55}, "mean_difference": -0.372, "mean_absolute_difference_as_percent_of_the_mean_size": 54.6, "mean_absolute_difference_in_changes_between_members_as_percent_of_their_mean_size": 28.6}, "LC-ωPBE-D3(BJ) against ωB97M-V": {"on_each_member's_sign": {"agree": 22, "disagree": 0, "too_close_to_tell": 1}, "on_each_pair's_order": {"agree": 202, "disagree": 0, "too_close_to_tell": 51}, "mean_difference": 0.0396, "mean_absolute_difference_as_percent_of_the_mean_size": 9.0, "mean_absolute_difference_in_changes_between_members_as_percent_of_their_mean_size": 24.5}}}]}